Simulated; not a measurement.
{"material": "amorphous Hf₀.₇Sm₀.₃O₁.₈₅ on 4H-SiC", "family": "amorphous insulators on GaN and silicon carbide", "design": {"channel": "4H-SiC", "host": "Hf", "guest": "Sm", "share": 0.3, "nitrogen": 0}, "what": "one periodic stack of partly crystallised Hf₀.₇Sm₀.₃O₁.₈₅ and 4H-SiC(0001), with two interfaces", "formula": "Hf23Sm10C120H24O73Si120", "method": "Quenched from the melt with the learned potential PET-MAD, and partly relaxed in r²SCAN (our DFT code) with the channel's inner planes held. The barriers use this stack's line-up, HSE06 edges for the channel, and dielectric-dependent PBE0 edges for the vibrating glass. The channel is two mirrored halves, whose backs are capped with hydrogen and face each other across a gap.", "check_against_measurements": {"summary": "Barriers for holes were compared with 18 photoemission values from three groups, mostly of simple oxides on GaN. A change of insulator within one group's values was 0.63 eV off, against 1.03 eV for predicting no change, but among the metal oxides alone it was hardly better than predicting no change. Barriers for electrons failed the same check (1.6 eV off, no better than no change), and oxynitrides, the interface's own dipole and the other properties are unchecked.", "properties": {"barrier for holes": {"bar": "missed, with an error in a change of 0.63 eV, where 0.5 was allowed and predicting no change gives 1.03", "least_change_taken_as_resolved": "0.65 eV"}}, "failed": {"barrier for electrons": "an error in a change of 1.63 eV, against a bar of 0.50 and 1.60 for predicting no change"}}, "known_limit": "Against 12 measured cases on GaN and SiC, ten of this method's conduction edges were within about 0.8 eV, as often high as low. MgO's was about 3 eV too low, and that of an oxide of Al and Ti 1.5 eV too high. So a change in the barrier for electrons between insulators was no better than predicting none. Where our DFT code holds a lanthanide's 4f shell in the core, it uses pslibrary's PAW files with an added f projector. That projector was set by agreement with VASP, so a repeat in VASP isn't wholly independent.", "caveats": ["The learned potential treated Sm as Y. DFT has Sm with its 4f shell in the core, so the edges leave out any 4f levels.", "By our own rule, a cell is partly crystallised if its cations' strongest Bragg peak is over half a perfect crystal's. Glassy ones have 0.15 to 0.4 of it, and some lie between.", "The hybrid's gaps of these glasses can miss those of real films by about 2 eV either way. Silica's is 9.9 eV against a measured 8.9 (Afanas'ev and Stesmans, 2000), and MgO's barriers on GaN are 2.3 eV for holes and 0.1 for electrons, against a measured 1.2 and 2.8 (Supardan and colleagues, 2019)."], "against_photoemission": "This very pair wasn't compared. In the check's HfO₂ on 4H-SiC, the insulator's conduction edge over the channel's valence edge is 0.23 eV above one group's measured value, and the barrier for holes is 0.57 eV above one group's measured value. This design may miss by another amount.", "quench_ps": 13.8, "partly_crystallised": true, "strongest_bragg_peak_of_the_cations": 0.54, "barriers_ev": {"electrons": 0.545, "holes": 2.351}, "r2scan_gap_at_one_k_point_ev": 2.97, "largest_force_left_ev_angstrom": 0.063, "structure_from_learned_potential": {"lattice_angstrom": [[9.228, 5.328, 0.0], [-9.228, 5.328, 0.0], [0.0, 0.0, 44.146]], "sites_fractional": [["Si", 0.9999, 0.5007, 0.6209], ["Si", 0.1622, 0.8303, 0.6201], ["Si", 0.997, 0.9969, 0.623], ["Si", 0.1645, 0.3337, 0.6221], ["Si", 0.3333, 0.6719, 0.6199], ["Si", 0.3307, 0.1676, 0.6213], ["Si", 0.4968, 0.4997, 0.6218], ["Si", 0.6631, 0.8325, 0.6208], ["Si", 0.4975, 0.9994, 0.6204], ["Si", 0.6682, 0.3304, 0.6205], ["Si", 0.8283, 0.6649, 0.6202], ["Si", 0.8331, 0.1642, 0.6197], ["C", 0.1654, 0.6671, 0.6059], ["C", 0.3311, 0.0003, 0.607], ["C", 0.1634, 0.1659, 0.608], ["C", 0.3306, 0.5009, 0.6074], ["C", 0.4995, 0.8358, 0.6058], ["C", 0.4996, 0.3323, 0.6075], ["C", 0.6629, 0.666, 0.6065], ["C", 0.8328, 0.997, 0.607], ["C", 0.6647, 0.1638, 0.6063], ["C", 0.8317, 0.4993, 0.6067], ["C", 0.9966, 0.8322, 0.6069], ["C", 0.9994, 0.3329, 0.6066], ["Si", 0.1663, 0.6666, 0.5635], ["Si", 0.3331, 0.0002, 0.5639], ["Si", 0.1657, 0.1665, 0.5644], ["Si", 0.3326, 0.4999, 0.5642], ["Si", 0.5, 0.8339, 0.5634], ["Si", 0.4999, 0.3331, 0.5642], ["Si", 0.6658, 0.6665, 0.5639], ["Si", 0.8336, 0.9992, 0.564], ["Si", 0.666, 0.166, 0.5636], ["Si", 0.833, 0.4999, 0.5638], ["Si", 0.9992, 0.8334, 0.5639], ["Si", 0.0004, 0.3334, 0.5639], ["C", 0.1667, 0.5, 0.5496], ["C", 0.3333, 0.8333, 0.5496], ["C", 0.1667, 1.0, 0.5496], ["C", 0.3333, 0.3333, 0.5496], ["C", 0.5, 0.6667, 0.5496], ["C", 0.5, 0.1667, 0.5496], ["C", 0.6667, 0.5, 0.5496], ["C", 0.8333, 0.8333, 0.5496], ["C", 0.6667, 1.0, 0.5496], ["C", 0.8333, 0.3333, 0.5496], ["C", 0.0, 0.6667, 0.5496], ["C", 0.0, 0.1667, 0.5496], ["Si", 0.1667, 0.5, 0.5067], ["Si", 0.3333, 0.8333, 0.5067], ["Si", 0.1667, 1.0, 0.5067], ["Si", 0.3333, 0.3333, 0.5067], ["Si", 0.5, 0.6667, 0.5067], ["Si", 0.5, 0.1667, 0.5067], ["Si", 0.6667, 0.5, 0.5067], ["Si", 0.8333, 0.8333, 0.5067], ["Si", 0.6667, 1.0, 0.5067], ["Si", 0.8333, 0.3333, 0.5067], ["Si", 0.0, 0.6667, 0.5067], ["Si", 0.0, 0.1667, 0.5067], ["C", 0.1667, 0.6667, 0.4924], ["C", 0.3333, 0.0, 0.4924], ["C", 0.1667, 0.1667, 0.4924], ["C", 0.3333, 0.5, 0.4924], ["C", 0.5, 0.8333, 0.4924], ["C", 0.5, 0.3333, 0.4924], ["C", 0.6667, 0.6667, 0.4924], ["C", 0.8333, 0.0, 0.4924], ["C", 0.6667, 0.1667, 0.4924], ["C", 0.8333, 0.5, 0.4924], ["C", 0.0, 0.8333, 0.4924], ["C", 0.0, 0.3333, 0.4924], ["Si", 0.1667, 0.6667, 0.4496], ["Si", 0.3333, 0.0, 0.4496], ["Si", 0.1667, 0.1667, 0.4496], ["Si", 0.3333, 0.5, 0.4496], ["Si", 0.5, 0.8333, 0.4496], ["Si", 0.5, 0.3333, 0.4496], ["Si", 0.6667, 0.6667, 0.4496], ["Si", 0.8333, 0.0, 0.4496], ["Si", 0.6667, 0.1667, 0.4496], ["Si", 0.8333, 0.5, 0.4496], ["Si", 0.0, 0.8333, 0.4496], ["Si", 0.0, 0.3333, 0.4496], ["C", 1.0, 0.5, 0.4355], ["C", 0.1667, 0.8333, 0.4355], ["C", 0.0, 0.0, 0.4355], ["C", 0.1667, 0.3333, 0.4355], ["C", 0.3333, 0.6667, 0.4355], ["C", 0.3333, 0.1667, 0.4355], ["C", 0.5, 0.5, 0.4355], ["C", 0.6667, 0.8333, 0.4355], ["C", 0.5, 1.0, 0.4355], ["C", 0.6667, 0.3333, 0.4355], ["C", 0.8333, 0.6667, 0.4355], ["C", 0.8333, 0.1667, 0.4355], ["Si", 1.0, 0.5, 0.3926], ["Si", 0.1667, 0.8333, 0.3926], ["Si", 0.0, 0.0, 0.3926], ["Si", 0.1667, 0.3333, 0.3926], ["Si", 0.3333, 0.6667, 0.3926], ["Si", 0.3333, 0.1667, 0.3926], ["Si", 0.5, 0.5, 0.3926], ["Si", 0.6667, 0.8333, 0.3926], ["Si", 0.5, 1.0, 0.3926], ["Si", 0.6667, 0.3333, 0.3926], ["Si", 0.8333, 0.6667, 0.3926], ["Si", 0.8333, 0.1667, 0.3926], ["C", 0.1667, 0.6667, 0.3783], ["C", 0.3333, 0.0, 0.3783], ["C", 0.1667, 0.1667, 0.3783], ["C", 0.3333, 0.5, 0.3783], ["C", 0.5, 0.8333, 0.3783], ["C", 0.5, 0.3333, 0.3783], ["C", 0.6667, 0.6667, 0.3783], ["C", 0.8333, 0.0, 0.3783], ["C", 0.6667, 0.1667, 0.3783], ["C", 0.8333, 0.5, 0.3783], ["C", 0.0, 0.8333, 0.3783], ["C", 0.0, 0.3333, 0.3783], ["H", 0.1667, 0.6667, 0.3541], ["H", 0.3333, 0.0, 0.3541], ["H", 0.1667, 0.1667, 0.3541], ["H", 0.3333, 0.5, 0.3541], ["H", 0.5, 0.8333, 0.3541], ["H", 0.5, 0.3333, 0.3541], ["H", 0.6667, 0.6667, 0.3541], ["H", 0.8333, 0.0, 0.3541], ["H", 0.6667, 0.1667, 0.3541], ["H", 0.8333, 0.5, 0.3541], ["H", 0.0, 0.8333, 0.3541], ["H", 0.0, 0.3333, 0.3541], ["Si", 0.0052, 0.5024, 0.998], ["Si", 0.1666, 0.8407, 0.9986], ["Si", 0.9924, 0.9956, 0.0016], ["Si", 0.1678, 0.33, 0.0006], ["Si", 0.3324, 0.6708, 0.9998], ["Si", 0.3434, 0.1731, 0.0011], ["Si", 0.4989, 0.5021, 0.999], ["Si", 0.6587, 0.8316, 0.999], ["Si", 0.5029, 0.006, 0.9994], ["Si", 0.6696, 0.3403, 0.0003], ["Si", 0.8308, 0.665, 0.9991], ["Si", 0.836, 0.1702, 0.9999], ["C", 0.1662, 0.6712, 0.013], ["C", 0.3352, 0.0021, 0.0141], ["C", 0.1671, 0.1634, 0.0142], ["C", 0.3329, 0.5014, 0.0135], ["C", 0.4981, 0.8364, 0.0141], ["C", 0.505, 0.3412, 0.0149], ["C", 0.6654, 0.6679, 0.0133], ["C", 0.8274, 0.9997, 0.014], ["C", 0.6699, 0.1724, 0.014], ["C", 0.838, 0.5026, 0.0135], ["C", 0.9969, 0.8313, 0.0143], ["C", 0.0028, 0.3356, 0.0138], ["Si", 0.1663, 0.6676, 0.0564], ["Si", 0.3334, 0.9997, 0.0568], ["Si", 0.1667, 0.1659, 0.0571], ["Si", 0.3335, 0.5003, 0.0567], ["Si", 0.4997, 0.8341, 0.0568], ["Si", 0.5012, 0.3351, 0.0573], ["Si", 0.6664, 0.6668, 0.0566], ["Si", 0.8316, 0.9997, 0.057], ["Si", 0.6673, 0.1677, 0.0569], ["Si", 0.8346, 0.5005, 0.0567], ["Si", 0.9994, 0.8325, 0.057], ["Si", 0.0003, 0.334, 0.0568], ["C", 0.1667, 0.5, 0.0712], ["C", 0.3333, 0.8333, 0.0712], ["C", 0.1667, 1.0, 0.0712], ["C", 0.3333, 0.3333, 0.0712], ["C", 0.5, 0.6667, 0.0712], ["C", 0.5, 0.1667, 0.0712], ["C", 0.6667, 0.5, 0.0712], ["C", 0.8333, 0.8333, 0.0712], ["C", 0.6667, 1.0, 0.0712], ["C", 0.8333, 0.3333, 0.0712], ["C", 0.0, 0.6667, 0.0712], ["C", 0.0, 0.1667, 0.0712], ["Si", 0.1667, 0.5, 0.1141], ["Si", 0.3333, 0.8333, 0.1141], ["Si", 0.1667, 1.0, 0.1141], ["Si", 0.3333, 0.3333, 0.1141], ["Si", 0.5, 0.6667, 0.1141], ["Si", 0.5, 0.1667, 0.1141], ["Si", 0.6667, 0.5, 0.1141], ["Si", 0.8333, 0.8333, 0.1141], ["Si", 0.6667, 1.0, 0.1141], ["Si", 0.8333, 0.3333, 0.1141], ["Si", 0.0, 0.6667, 0.1141], ["Si", 0.0, 0.1667, 0.1141], ["C", 0.1667, 0.6667, 0.1284], ["C", 0.3333, 0.0, 0.1284], ["C", 0.1667, 0.1667, 0.1284], ["C", 0.3333, 0.5, 0.1284], ["C", 0.5, 0.8333, 0.1284], ["C", 0.5, 0.3333, 0.1284], ["C", 0.6667, 0.6667, 0.1284], ["C", 0.8333, 0.0, 0.1284], ["C", 0.6667, 0.1667, 0.1284], ["C", 0.8333, 0.5, 0.1284], ["C", 0.0, 0.8333, 0.1284], ["C", 0.0, 0.3333, 0.1284], ["Si", 0.1667, 0.6667, 0.1711], ["Si", 0.3333, 0.0, 0.1711], ["Si", 0.1667, 0.1667, 0.1711], ["Si", 0.3333, 0.5, 0.1711], ["Si", 0.5, 0.8333, 0.1711], ["Si", 0.5, 0.3333, 0.1711], ["Si", 0.6667, 0.6667, 0.1711], ["Si", 0.8333, 0.0, 0.1711], ["Si", 0.6667, 0.1667, 0.1711], ["Si", 0.8333, 0.5, 0.1711], ["Si", 0.0, 0.8333, 0.1711], ["Si", 0.0, 0.3333, 0.1711], ["C", 1.0, 0.5, 0.1852], ["C", 0.1667, 0.8333, 0.1852], ["C", 0.0, 0.0, 0.1852], ["C", 0.1667, 0.3333, 0.1852], ["C", 0.3333, 0.6667, 0.1852], ["C", 0.3333, 0.1667, 0.1852], ["C", 0.5, 0.5, 0.1852], ["C", 0.6667, 0.8333, 0.1852], ["C", 0.5, 1.0, 0.1852], ["C", 0.6667, 0.3333, 0.1852], ["C", 0.8333, 0.6667, 0.1852], ["C", 0.8333, 0.1667, 0.1852], ["Si", 1.0, 0.5, 0.2281], ["Si", 0.1667, 0.8333, 0.2281], ["Si", 0.0, 0.0, 0.2281], ["Si", 0.1667, 0.3333, 0.2281], ["Si", 0.3333, 0.6667, 0.2281], ["Si", 0.3333, 0.1667, 0.2281], ["Si", 0.5, 0.5, 0.2281], ["Si", 0.6667, 0.8333, 0.2281], ["Si", 0.5, 1.0, 0.2281], ["Si", 0.6667, 0.3333, 0.2281], ["Si", 0.8333, 0.6667, 0.2281], ["Si", 0.8333, 0.1667, 0.2281], ["C", 0.1667, 0.6667, 0.2424], ["C", 0.3333, 0.0, 0.2424], ["C", 0.1667, 0.1667, 0.2424], ["C", 0.3333, 0.5, 0.2424], ["C", 0.5, 0.8333, 0.2424], ["C", 0.5, 0.3333, 0.2424], ["C", 0.6667, 0.6667, 0.2424], ["C", 0.8333, 0.0, 0.2424], ["C", 0.6667, 0.1667, 0.2424], ["C", 0.8333, 0.5, 0.2424], ["C", 0.0, 0.8333, 0.2424], ["C", 0.0, 0.3333, 0.2424], ["H", 0.1667, 0.6667, 0.2667], ["H", 0.3333, 0.0, 0.2667], ["H", 0.1667, 0.1667, 0.2667], ["H", 0.3333, 0.5, 0.2667], ["H", 0.5, 0.8333, 0.2667], ["H", 0.5, 0.3333, 0.2667], ["H", 0.6667, 0.6667, 0.2667], ["H", 0.8333, 0.0, 0.2667], ["H", 0.6667, 0.1667, 0.2667], ["H", 0.8333, 0.5, 0.2667], ["H", 0.0, 0.8333, 0.2667], ["H", 0.0, 0.3333, 0.2667], ["O", 0.9963, 0.7802, 0.7569], ["Hf", 0.4292, 0.2252, 0.8716], ["Hf", 0.5639, 0.4621, 0.8107], ["O", 0.6713, 0.3503, 0.9624], ["Sm", 0.055, 0.027, 0.872], ["O", 0.6455, 0.832, 0.6577], ["O", 0.6522, 0.6732, 0.9147], ["O", 0.5388, 0.8769, 0.8254], ["O", 0.4177, 0.0651, 0.7738], ["Sm", 0.8133, 0.9431, 0.9288], ["O", 0.4065, 0.6581, 0.7105], ["O", 0.256, 0.1005, 0.8965], ["O", 0.4962, 0.4948, 0.6581], ["O", 0.6711, 0.3944, 0.7789], ["Sm", 0.3547, 0.5527, 0.8618], ["Hf", 0.0566, 0.3503, 0.93], ["O", 0.7313, 0.6587, 0.7876], ["Hf", 0.8523, 0.5617, 0.7596], ["O", 0.0267, 0.1603, 0.9118], ["O", 0.1609, 0.8335, 0.6574], ["O", 0.5267, 0.4608, 0.7307], ["Hf", 0.0975, 0.5836, 0.8055], ["O", 0.2432, 0.6464, 0.8378], ["Hf", 0.7738, 0.9751, 0.7441], ["O", 0.9826, 0.1216, 0.7297], ["O", 0.8282, 0.161, 0.6562], ["O", 0.6371, 0.8184, 0.9619], ["O", 0.8266, 0.1707, 0.7706], ["O", 0.3412, 0.8809, 0.7164], ["Hf", 0.8994, 0.1957, 0.815], ["O", 0.8802, 0.3353, 0.9102], ["Sm", 0.3732, 0.9502, 0.8189], ["O", 0.8177, 0.6638, 0.6575], ["O", 0.2218, 0.3987, 0.7284], ["O", 0.9522, 0.3554, 0.709], ["O", 0.3378, 0.6734, 0.9629], ["Hf", 0.6131, 0.771, 0.8016], ["O", 0.4749, 0.0464, 0.8636], ["O", 0.5986, 0.2701, 0.9047], ["O", 0.9563, 0.8492, 0.9067], ["O", 0.2732, 0.0869, 0.8365], ["Hf", 0.6021, 0.9544, 0.8705], ["Hf", 0.5137, 0.8405, 0.6875], ["O", 0.3682, 0.1925, 0.9651], ["Hf", 0.6208, 0.4652, 0.9272], ["O", 0.974, 0.9848, 0.965], ["Hf", 0.7731, 0.7176, 0.8752], ["Hf", 0.4518, 0.6462, 0.9316], ["O", 0.5782, 0.7951, 0.7577], ["O", 0.1164, 0.9332, 0.7085], ["O", 0.3626, 0.3616, 0.8392], ["O", 0.0362, 0.1429, 0.8338], ["Sm", 0.9931, 0.6866, 0.9326], ["O", 0.3406, 0.6934, 0.6571], ["Hf", 0.2213, 0.9232, 0.7515], ["Hf", 0.3074, 0.9877, 0.6837], ["O", 0.0179, 0.5027, 0.9603], ["Sm", 0.6393, 0.47, 0.6877], ["O", 0.9532, 0.3955, 0.8288], ["Hf", 0.9169, 0.8017, 0.6928], ["Hf", 0.2202, 0.209, 0.808], ["O", 0.003, 0.4953, 0.7625], ["Hf", 0.7633, 0.2323, 0.6902], ["Sm", 0.1756, 0.5169, 0.6867], ["O", 0.6725, 0.0307, 0.9117], ["O", 0.1665, 0.3349, 0.66], ["O", 0.4708, 0.7496, 0.891], ["O", 0.1129, 0.3224, 0.7902], ["O", 0.0103, 0.5059, 0.6572], ["O", 0.3345, 0.143, 0.721], ["O", 0.6091, 0.6412, 0.8417], ["O", 0.9964, 0.9888, 0.6607], ["Hf", 0.5027, 0.2547, 0.7506], ["O", 0.4977, 0.5064, 0.9607], ["O", 0.1346, 0.0189, 0.783], ["O", 0.5227, 0.0303, 0.9629], ["O", 0.3222, 0.1607, 0.6591], ["O", 0.8039, 0.5552, 0.8962], ["O", 0.7785, 0.9101, 0.8756], ["O", 0.6466, 0.2926, 0.7173], ["O", 0.2266, 0.7877, 0.7844], ["Sm", 0.7936, 0.3574, 0.8672], ["O", 0.9453, 0.6352, 0.8059], ["O", 0.4856, 0.9936, 0.6594], ["O", 0.7818, 0.8377, 0.7147], ["O", 0.4412, 0.573, 0.7925], ["O", 0.7581, 0.1425, 0.8484], ["O", 0.8429, 0.1784, 0.962], ["O", 0.8408, 0.6042, 0.7149], ["O", 0.2456, 0.4948, 0.9093], ["O", 0.156, 0.8545, 0.9615], ["O", 0.8205, 0.6473, 0.9617], ["Hf", 0.6759, 0.1841, 0.9369], ["O", 0.8247, 0.9388, 0.7911], ["Sm", 0.1784, 0.1041, 0.9407], ["Sm", 0.1568, 0.1759, 0.6957], ["Hf", 0.0198, 0.3137, 0.7493], ["O", 0.669, 0.0287, 0.7111], ["O", 0.461, 0.4079, 0.8978], ["O", 0.6127, 0.3614, 0.8428], ["O", 0.3978, 0.3196, 0.7812], ["Hf", 0.9457, 0.834, 0.7984], ["Hf", 0.4241, 0.5534, 0.746], ["O", 0.9408, 0.8244, 0.8438], ["O", 0.1643, 0.3121, 0.9636], ["O", 0.6798, 0.3227, 0.658]]}, "structure_after_r2scan": {"lattice_angstrom": [[9.228, 5.328, 0.0], [-9.228, 5.328, 0.0], [0.0, 0.0, 44.146]], "sites_fractional": [["Si", 0.9982, 0.4993, 0.621], ["Si", 0.161, 0.8295, 0.6203], ["Si", 0.9982, 0.9975, 0.6225], ["Si", 0.1653, 0.3352, 0.6215], ["Si", 0.3341, 0.6716, 0.6195], ["Si", 0.3307, 0.1663, 0.6202], ["Si", 0.4966, 0.4988, 0.6215], ["Si", 0.6643, 0.832, 0.6204], ["Si", 0.4989, 0.9989, 0.6198], ["Si", 0.6673, 0.3283, 0.6209], ["Si", 0.8287, 0.6651, 0.6196], ["Si", 0.8337, 0.1639, 0.6195], ["C", 0.1647, 0.6663, 0.6062], ["C", 0.3309, 0.9983, 0.6069], ["C", 0.1639, 0.1665, 0.6075], ["C", 0.3315, 0.5013, 0.6069], ["C", 0.5004, 0.8353, 0.6056], ["C", 0.5, 0.3316, 0.6073], ["C", 0.663, 0.6652, 0.6063], ["C", 0.8334, 0.9971, 0.6068], ["C", 0.6654, 0.1637, 0.6062], ["C", 0.8306, 0.4982, 0.6068], ["C", 0.9971, 0.8322, 0.6066], ["C", 0.9991, 0.3329, 0.6064], ["Si", 0.1661, 0.6664, 0.5637], ["Si", 0.3329, 0.9994, 0.5638], ["Si", 0.1656, 0.1665, 0.5642], ["Si", 0.3328, 0.5001, 0.564], ["Si", 0.5002, 0.8338, 0.5633], ["Si", 0.5003, 0.3332, 0.5641], ["Si", 0.6657, 0.6663, 0.5637], ["Si", 0.8338, 0.9991, 0.5639], ["Si", 0.6662, 0.166, 0.5635], ["Si", 0.8327, 0.4994, 0.5639], ["Si", 0.9994, 0.8333, 0.5638], ["Si", 0.0003, 0.3335, 0.5639], ["C", 0.1667, 0.5, 0.5496], ["C", 0.3333, 0.8333, 0.5496], ["C", 0.1667, 1.0, 0.5496], ["C", 0.3333, 0.3333, 0.5496], ["C", 0.5, 0.6667, 0.5496], ["C", 0.5, 0.1667, 0.5496], ["C", 0.6667, 0.5, 0.5496], ["C", 0.8333, 0.8333, 0.5496], ["C", 0.6667, 1.0, 0.5496], ["C", 0.8333, 0.3333, 0.5496], ["C", 0.0, 0.6667, 0.5496], ["C", 0.0, 0.1667, 0.5496], ["Si", 0.1667, 0.5, 0.5067], ["Si", 0.3333, 0.8333, 0.5067], ["Si", 0.1667, 1.0, 0.5067], ["Si", 0.3333, 0.3333, 0.5067], ["Si", 0.5, 0.6667, 0.5067], ["Si", 0.5, 0.1667, 0.5067], ["Si", 0.6667, 0.5, 0.5067], ["Si", 0.8333, 0.8333, 0.5067], ["Si", 0.6667, 1.0, 0.5067], ["Si", 0.8333, 0.3333, 0.5067], ["Si", 0.0, 0.6667, 0.5067], ["Si", 0.0, 0.1667, 0.5067], ["C", 0.1667, 0.6667, 0.4924], ["C", 0.3333, 0.0, 0.4924], ["C", 0.1667, 0.1667, 0.4924], ["C", 0.3333, 0.5, 0.4924], ["C", 0.5, 0.8333, 0.4924], ["C", 0.5, 0.3333, 0.4924], ["C", 0.6667, 0.6667, 0.4924], ["C", 0.8333, 0.0, 0.4924], ["C", 0.6667, 0.1667, 0.4924], ["C", 0.8333, 0.5, 0.4924], ["C", 0.0, 0.8333, 0.4924], ["C", 0.0, 0.3333, 0.4924], ["Si", 0.1667, 0.6667, 0.4496], ["Si", 0.3333, 0.0, 0.4496], ["Si", 0.1667, 0.1667, 0.4496], ["Si", 0.3333, 0.5, 0.4496], ["Si", 0.5, 0.8333, 0.4496], ["Si", 0.5, 0.3333, 0.4496], ["Si", 0.6667, 0.6667, 0.4496], ["Si", 0.8333, 0.0, 0.4496], ["Si", 0.6667, 0.1667, 0.4496], ["Si", 0.8333, 0.5, 0.4496], ["Si", 0.0, 0.8333, 0.4496], ["Si", 0.0, 0.3333, 0.4496], ["C", 1.0, 0.5, 0.4355], ["C", 0.1667, 0.8333, 0.4355], ["C", 0.0, 0.0, 0.4355], ["C", 0.1667, 0.3333, 0.4355], ["C", 0.3333, 0.6667, 0.4355], ["C", 0.3333, 0.1667, 0.4355], ["C", 0.5, 0.5, 0.4355], ["C", 0.6667, 0.8333, 0.4355], ["C", 0.5, 1.0, 0.4355], ["C", 0.6667, 0.3333, 0.4355], ["C", 0.8333, 0.6667, 0.4355], ["C", 0.8333, 0.1667, 0.4355], ["Si", 1.0, 0.5, 0.3926], ["Si", 0.1667, 0.8333, 0.3926], ["Si", 0.0, 0.0, 0.3926], ["Si", 0.1667, 0.3333, 0.3926], ["Si", 0.3333, 0.6667, 0.3926], ["Si", 0.3333, 0.1667, 0.3926], ["Si", 0.5, 0.5, 0.3926], ["Si", 0.6667, 0.8333, 0.3926], ["Si", 0.5, 1.0, 0.3926], ["Si", 0.6667, 0.3333, 0.3926], ["Si", 0.8333, 0.6667, 0.3926], ["Si", 0.8333, 0.1667, 0.3926], ["C", 0.1667, 0.6667, 0.3783], ["C", 0.3333, 0.0, 0.3783], ["C", 0.1667, 0.1667, 0.3783], ["C", 0.3333, 0.5, 0.3783], ["C", 0.5, 0.8333, 0.3783], ["C", 0.5, 0.3333, 0.3783], ["C", 0.6667, 0.6667, 0.3783], ["C", 0.8333, 0.0, 0.3783], ["C", 0.6667, 0.1667, 0.3783], ["C", 0.8333, 0.5, 0.3783], ["C", 0.0, 0.8333, 0.3783], ["C", 0.0, 0.3333, 0.3783], ["H", 0.1667, 0.6667, 0.3541], ["H", 0.3333, 0.0, 0.3541], ["H", 0.1667, 0.1667, 0.3541], ["H", 0.3333, 0.5, 0.3541], ["H", 0.5, 0.8333, 0.3541], ["H", 0.5, 0.3333, 0.3541], ["H", 0.6667, 0.6667, 0.3541], ["H", 0.8333, 0.0, 0.3541], ["H", 0.6667, 0.1667, 0.3541], ["H", 0.8333, 0.5, 0.3541], ["H", 0.0, 0.8333, 0.3541], ["H", 0.0, 0.3333, 0.3541], ["Si", 0.006, 0.4988, 0.9992], ["Si", 0.1669, 0.8381, 0.9991], ["Si", 0.9938, 0.9945, 0.0021], ["Si", 0.1687, 0.3289, 0.0011], ["Si", 0.332, 0.6688, 0.0003], ["Si", 0.3459, 0.1731, 0.0017], ["Si", 0.4994, 0.5005, 0.9994], ["Si", 0.6583, 0.8285, 0.9995], ["Si", 0.5032, 0.0035, 0.9995], ["Si", 0.6707, 0.3391, 0.0005], ["Si", 0.8325, 0.664, 0.9993], ["Si", 0.8373, 0.1679, 0.0003], ["C", 0.1667, 0.6695, 0.0135], ["C", 0.336, 0.0008, 0.0141], ["C", 0.1687, 0.1627, 0.0144], ["C", 0.3336, 0.5004, 0.0138], ["C", 0.4982, 0.8346, 0.0143], ["C", 0.5067, 0.3407, 0.0153], ["C", 0.6664, 0.6662, 0.0134], ["C", 0.8277, 0.9974, 0.0141], ["C", 0.6704, 0.1706, 0.0138], ["C", 0.8387, 0.5011, 0.0138], ["C", 0.9979, 0.8304, 0.0146], ["C", 0.0032, 0.3325, 0.0144], ["Si", 0.1664, 0.6674, 0.0566], ["Si", 0.3335, 0.9994, 0.0568], ["Si", 0.167, 0.1656, 0.0571], ["Si", 0.3336, 0.5001, 0.0568], ["Si", 0.4995, 0.8337, 0.0569], ["Si", 0.5016, 0.3353, 0.0575], ["Si", 0.6666, 0.6664, 0.0566], ["Si", 0.8315, 0.9991, 0.057], ["Si", 0.6675, 0.1675, 0.0568], ["Si", 0.8346, 0.5003, 0.0567], ["Si", 0.9995, 0.8321, 0.057], ["Si", 0.0003, 0.3333, 0.0571], ["C", 0.1667, 0.5, 0.0712], ["C", 0.3333, 0.8333, 0.0712], ["C", 0.1667, 1.0, 0.0712], ["C", 0.3333, 0.3333, 0.0712], ["C", 0.5, 0.6667, 0.0712], ["C", 0.5, 0.1667, 0.0712], ["C", 0.6667, 0.5, 0.0712], ["C", 0.8333, 0.8333, 0.0712], ["C", 0.6667, 1.0, 0.0712], ["C", 0.8333, 0.3333, 0.0712], ["C", 0.0, 0.6667, 0.0712], ["C", 0.0, 0.1667, 0.0712], ["Si", 0.1667, 0.5, 0.1141], ["Si", 0.3333, 0.8333, 0.1141], ["Si", 0.1667, 1.0, 0.1141], ["Si", 0.3333, 0.3333, 0.1141], ["Si", 0.5, 0.6667, 0.1141], ["Si", 0.5, 0.1667, 0.1141], ["Si", 0.6667, 0.5, 0.1141], ["Si", 0.8333, 0.8333, 0.1141], ["Si", 0.6667, 1.0, 0.1141], ["Si", 0.8333, 0.3333, 0.1141], ["Si", 0.0, 0.6667, 0.1141], ["Si", 0.0, 0.1667, 0.1141], ["C", 0.1667, 0.6667, 0.1284], ["C", 0.3333, 0.0, 0.1284], ["C", 0.1667, 0.1667, 0.1284], ["C", 0.3333, 0.5, 0.1284], ["C", 0.5, 0.8333, 0.1284], ["C", 0.5, 0.3333, 0.1284], ["C", 0.6667, 0.6667, 0.1284], ["C", 0.8333, 0.0, 0.1284], ["C", 0.6667, 0.1667, 0.1284], ["C", 0.8333, 0.5, 0.1284], ["C", 0.0, 0.8333, 0.1284], ["C", 0.0, 0.3333, 0.1284], ["Si", 0.1667, 0.6667, 0.1711], ["Si", 0.3333, 0.0, 0.1711], ["Si", 0.1667, 0.1667, 0.1711], ["Si", 0.3333, 0.5, 0.1711], ["Si", 0.5, 0.8333, 0.1711], ["Si", 0.5, 0.3333, 0.1711], ["Si", 0.6667, 0.6667, 0.1711], ["Si", 0.8333, 0.0, 0.1711], ["Si", 0.6667, 0.1667, 0.1711], ["Si", 0.8333, 0.5, 0.1711], ["Si", 0.0, 0.8333, 0.1711], ["Si", 0.0, 0.3333, 0.1711], ["C", 1.0, 0.5, 0.1852], ["C", 0.1667, 0.8333, 0.1852], ["C", 0.0, 0.0, 0.1852], ["C", 0.1667, 0.3333, 0.1852], ["C", 0.3333, 0.6667, 0.1852], ["C", 0.3333, 0.1667, 0.1852], ["C", 0.5, 0.5, 0.1852], ["C", 0.6667, 0.8333, 0.1852], ["C", 0.5, 1.0, 0.1852], ["C", 0.6667, 0.3333, 0.1852], ["C", 0.8333, 0.6667, 0.1852], ["C", 0.8333, 0.1667, 0.1852], ["Si", 1.0, 0.5, 0.2281], ["Si", 0.1667, 0.8333, 0.2281], ["Si", 0.0, 0.0, 0.2281], ["Si", 0.1667, 0.3333, 0.2281], ["Si", 0.3333, 0.6667, 0.2281], ["Si", 0.3333, 0.1667, 0.2281], ["Si", 0.5, 0.5, 0.2281], ["Si", 0.6667, 0.8333, 0.2281], ["Si", 0.5, 1.0, 0.2281], ["Si", 0.6667, 0.3333, 0.2281], ["Si", 0.8333, 0.6667, 0.2281], ["Si", 0.8333, 0.1667, 0.2281], ["C", 0.1667, 0.6667, 0.2424], ["C", 0.3333, 0.0, 0.2424], ["C", 0.1667, 0.1667, 0.2424], ["C", 0.3333, 0.5, 0.2424], ["C", 0.5, 0.8333, 0.2424], ["C", 0.5, 0.3333, 0.2424], ["C", 0.6667, 0.6667, 0.2424], ["C", 0.8333, 0.0, 0.2424], ["C", 0.6667, 0.1667, 0.2424], ["C", 0.8333, 0.5, 0.2424], ["C", 0.0, 0.8333, 0.2424], ["C", 0.0, 0.3333, 0.2424], ["H", 0.1667, 0.6667, 0.2667], ["H", 0.3333, 0.0, 0.2667], ["H", 0.1667, 0.1667, 0.2667], ["H", 0.3333, 0.5, 0.2667], ["H", 0.5, 0.8333, 0.2667], ["H", 0.5, 0.3333, 0.2667], ["H", 0.6667, 0.6667, 0.2667], ["H", 0.8333, 0.0, 0.2667], ["H", 0.6667, 0.1667, 0.2667], ["H", 0.8333, 0.5, 0.2667], ["H", 0.0, 0.8333, 0.2667], ["H", 0.0, 0.3333, 0.2667], ["O", 0.0007, 0.7541, 0.7571], ["Hf", 0.432, 0.2089, 0.8716], ["Hf", 0.5649, 0.4468, 0.8103], ["O", 0.6745, 0.3481, 0.9625], ["Sm", 0.0593, 0.0128, 0.8714], ["O", 0.65, 0.8316, 0.6573], ["O", 0.6423, 0.6559, 0.9137], ["O", 0.5385, 0.8514, 0.8268], ["O", 0.4215, 0.0445, 0.7711], ["Sm", 0.8125, 0.9319, 0.9291], ["O", 0.4231, 0.6545, 0.7094], ["O", 0.2633, 0.0701, 0.8961], ["O", 0.4937, 0.4929, 0.6578], ["O", 0.6765, 0.3797, 0.7808], ["Sm", 0.358, 0.5513, 0.8606], ["Hf", 0.0613, 0.3418, 0.9302], ["O", 0.7338, 0.6426, 0.7887], ["Hf", 0.8493, 0.5353, 0.7555], ["O", 0.035, 0.157, 0.9109], ["O", 0.1552, 0.8337, 0.6579], ["O", 0.5476, 0.4663, 0.734], ["Hf", 0.0989, 0.5627, 0.8036], ["O", 0.2415, 0.6582, 0.8371], ["Hf", 0.7809, 0.9621, 0.743], ["O", 0.994, 0.1071, 0.7311], ["O", 0.8292, 0.1587, 0.656], ["O", 0.6314, 0.81, 0.9623], ["O", 0.8311, 0.1562, 0.7696], ["O", 0.343, 0.8656, 0.7135], ["Hf", 0.9059, 0.1789, 0.8133], ["O", 0.89, 0.3424, 0.9115], ["Sm", 0.3628, 0.918, 0.8197], ["O", 0.8217, 0.6677, 0.6568], ["O", 0.2321, 0.396, 0.7289], ["O", 0.9591, 0.3304, 0.7076], ["O", 0.3338, 0.669, 0.9633], ["Hf", 0.6216, 0.758, 0.8015], ["O", 0.4881, 0.0425, 0.8625], ["O", 0.5984, 0.2583, 0.9053], ["O", 0.9512, 0.8322, 0.9063], ["O", 0.2768, 0.0744, 0.8369], ["Hf", 0.61, 0.9461, 0.8703], ["Hf", 0.5157, 0.8366, 0.6866], ["O", 0.3781, 0.1957, 0.9657], ["Hf", 0.6116, 0.4504, 0.927], ["O", 0.9764, 0.9827, 0.9655], ["Hf", 0.7729, 0.7027, 0.8753], ["Hf", 0.4494, 0.6416, 0.9328], ["O", 0.5854, 0.7841, 0.7577], ["O", 0.1343, 0.9389, 0.7103], ["O", 0.3596, 0.3464, 0.8379], ["O", 0.0346, 0.1147, 0.8301], ["Sm", 0.9954, 0.6646, 0.9323], ["O", 0.3434, 0.6959, 0.6566], ["Hf", 0.2259, 0.8944, 0.751], ["Hf", 0.3176, 0.991, 0.6829], ["O", 0.0198, 0.4936, 0.9619], ["Sm", 0.6469, 0.4756, 0.6879], ["O", 0.9716, 0.3793, 0.8291], ["Hf", 0.9389, 0.8052, 0.6907], ["Hf", 0.2255, 0.1911, 0.8071], ["O", 0.0016, 0.4758, 0.7603], ["Hf", 0.7659, 0.226, 0.6903], ["Sm", 0.1754, 0.5242, 0.688], ["O", 0.6845, 0.038, 0.9102], ["O", 0.1693, 0.3418, 0.6591], ["O", 0.4729, 0.7495, 0.8923], ["O", 0.1205, 0.3094, 0.7894], ["O", 0.0025, 0.5017, 0.6575], ["O", 0.3792, 0.1612, 0.7149], ["O", 0.6091, 0.6259, 0.8418], ["O", 0.0022, 0.9904, 0.6603], ["Hf", 0.5154, 0.242, 0.751], ["O", 0.4964, 0.5025, 0.9611], ["O", 0.1469, 0.9903, 0.7842], ["O", 0.524, 0.0241, 0.9628], ["O", 0.3225, 0.1563, 0.6575], ["O", 0.7947, 0.5397, 0.8961], ["O", 0.7785, 0.8965, 0.875], ["O", 0.695, 0.3208, 0.723], ["O", 0.2371, 0.7537, 0.7793], ["Sm", 0.7988, 0.3437, 0.8661], ["O", 0.9524, 0.6158, 0.8057], ["O", 0.4912, 0.9946, 0.6588], ["O", 0.797, 0.8292, 0.7139], ["O", 0.4444, 0.5607, 0.7925], ["O", 0.7644, 0.1257, 0.846], ["O", 0.8456, 0.1736, 0.9622], ["O", 0.8682, 0.6079, 0.712], ["O", 0.2481, 0.4921, 0.9096], ["O", 0.1568, 0.8498, 0.9619], ["O", 0.8248, 0.6473, 0.962], ["Hf", 0.6788, 0.1793, 0.9379], ["O", 0.8308, 0.9225, 0.7896], ["Sm", 0.186, 0.0874, 0.9406], ["Sm", 0.1725, 0.1852, 0.6944], ["Hf", 0.0264, 0.2975, 0.7486], ["O", 0.6742, 0.0227, 0.7111], ["O", 0.4477, 0.3813, 0.8985], ["O", 0.6117, 0.3498, 0.843], ["O", 0.4023, 0.2977, 0.7803], ["Hf", 0.9478, 0.8112, 0.7977], ["Hf", 0.4347, 0.5527, 0.7458], ["O", 0.9375, 0.8001, 0.8431], ["O", 0.1669, 0.3116, 0.9642], ["O", 0.675, 0.3141, 0.6588]]}, "definitions": "The barrier for holes is the channel's valence edge less the insulator's, and that for electrons is the insulator's conduction edge less the channel's. By our own rule, the glass's valence edge passes over one filled level for every 20 anions, which in oxides usually puts it 0.2 to 0.7 eV under the highest, and with nitrogen can put it further. Its conduction edge passes over up to as many empty levels that are spread over fewer than ten atoms.", "run_times": ["r²SCAN and HSE06 on the channel's crystal in our DFT code (8 atoms): 8 s on 16 vCPUs (Intel Xeon).", "melt, quench and vibrations of the glass with PET-MAD, 6 runs (97 atoms): 1,700 to 1,896 s each on 4 vCPUs (AMD EPYC).", "r²SCAN relaxation of the glass in our DFT code, 6 runs (97 atoms): 146 to 876 s each on 16 vCPUs (AMD EPYC, Intel Xeon).", "levels of the glass in our DFT code, once with HSE06 and twice with dielectric-dependent PBE0, 6 runs (97 atoms): 410 to 712 s each on 16 vCPUs (AMD EPYC, Intel Xeon).", "melt and quench of the insulator on the channel with PET-MAD, 10 runs (274 atoms): 766 to 1,724 s each on 16 vCPUs (AMD EPYC, Intel Xeon).", "r²SCAN relaxation of the stack in our DFT code, 10 runs (370 atoms): 280 to 985 s each on 16 vCPUs (Intel Xeon)."]}